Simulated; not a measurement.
{"formula": "Ba2Pd2Sn", "space_group": "C2/c", "property": "orbital make-up of the electronic states", "method": {"name": "r²SCAN, with Löwdin's projections of the states", "program": "our DFT code", "known_error": "In our tests on 61 crystals, our DFT code and VASP agreed within 0.05 eV on a centre and 1 point on a share nine times in ten, but another choice of orbitals often changes a share by 10 to 60% of itself, and typically moves a centre by 0.1 eV, or by 0.3 for an early metal's d and 0.7 for a metal's p."}, "notes": ["Our DFT code projects the states on free atoms' orbitals, made orthogonal by Löwdin's method, and our own script averages over energy, so counts and shares are approximate.", "A shell's centre is the mean energy of the middle 80% of its filled states, over all its element's atoms, and its marks are the means around their 10% and 90% points. Its count includes its share of the bonds, so a formally empty shell has one too.", "Energies are from the Fermi level, and states are counted down to −12 eV, or −17 for Ba 5p, Sn 5s and Sn 5p. A shell may have gaps between its marks, so its centre is a mean and needn't be a level. Weight in a distant band can pull a mark far out, and the centre too.", "Densities of states are of both spins, and are converged to about 5%, except beside narrow peaks and in dips. Those at the Fermi level are averaged over about 0.1 eV, so beside a steep edge they take in its tail.", "The rest of the states lies in shells that aren't named, such as most elements' outer s, or in no orbital, as between the atoms. Most metals' empty p shells aren't projected on, so their neighbours' counts and shares take in part of that weight.", "The empty d shell of Ba is projected on for the shares, and not for the counts.", "The d shell of Ba is wide enough to take in part of the neighbours' states, so its weight at the Fermi level can be too high.", "These states are calculated without spin–orbit coupling, which would split Ba 5p and Sn 5p."], "caution": "The crystal's structure or ground state is in some doubt; see the notes after the results.", "values": {"filled_shells": {"Ba 5p": {"electrons_per_atom": 6.0, "centre_eV": -13.94, "lower_mark_eV": -14.3, "upper_mark_eV": -13.5}, "Pd 4d": {"electrons_per_atom": 9.5, "centre_eV": -2.8, "lower_mark_eV": -3.6, "upper_mark_eV": -1.9}, "Sn 5s": {"electrons_per_atom": 1.6, "centre_eV": -7.28, "lower_mark_eV": -7.9, "upper_mark_eV": -2.8}, "Sn 5p": {"electrons_per_atom": 3.4, "centre_eV": -2.14, "lower_mark_eV": -4.4, "upper_mark_eV": -0.3}}, "states_at_the_fermi_level_per_eV_per_atom": 0.65, "mean_states_per_eV_per_atom_in_ranges_from_the_fermi_level": {"−1.5 to 0 eV": 0.49, "−0.3 to 0 eV": 0.55, "0 to 0.3 eV": 0.6, "0 to 1.5 eV": 0.63}, "shares_at_the_fermi_level_percent": {"Ba 5d": 36, "Sn 5p": 28, "Pd 4d": 19, "Sn 5s": 1, "the rest": 15}, "states_at_the_fermi_level_per_eV_per_atom_of_its_element": {"Ba 5d": 0.59, "Pd 4d": 0.32, "Sn 5s": 0.048, "Sn 5p": 0.91}}, "structure": {"cell": {"a": 10.638, "b": 6.248, "c": 8.676, "beta": 103.37}, "sites": [["Ba", "8f", 0.1475, 0.1409, 0.1447], ["Pd", "8f", 0.1312, 0.369, 0.4984], ["Sn", "4e", 0, 0.6239, 0.25]], "relaxed_in": "r²SCAN", "starting_structure": "a calculated one from the Alexandria database"}, "ground_state": {"method": "r²SCAN", "program": "our DFT code", "energy_above_hull_meV_per_atom": 44, "magnetic_order": "none"}, "notes_on_the_results": {"notes": ["Within 1.5 eV of the Fermi level the density of states, per eV and atom and averaged over about 0.1 eV, is highest (1.09) at the upper end of that range. Within 1.5 eV of the Fermi level it is lowest (0.19) at +0.75 eV.", "The remaining notes are on the crystal's structure and ground state.", "The crystal lies 44 meV per atom above another structure of this formula, one built by analogy with a form of Sr₂Pd₂Al, in space group Fdd2."]}, "run_times": {"this_property": ["Our DFT code, r²SCAN single point with density of states, 2 runs (10 atoms, 245 k-points, 1,152-point k-mesh for the density of states): 53 to 70 s each on 16 vCPUs (Intel Xeon).", "Of these, the runs added for the analysis of the shells (methods run: r²SCAN) used 14 vCPU-minutes.", "Of these, the runs added for the analysis of the Fermi level (methods run: r²SCAN) used 19 vCPU-minutes.", "A calculation may also rest on runs that weren't added for it."]}}